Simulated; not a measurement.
{"formula": "YCo5", "space_group": "P6/mmm", "property": "a calculation that gave no result", "of": {"calculation": "the Raman spectrum"}, "method": {"name": "the Raman spectrum, for the crystal as relaxed in r²SCAN", "program": "dft"}, "notes": ["The remaining notes are on the crystal's structure and ground state.", "A real form can lie above another if it is made at high pressure or temperature. DFT can also misrank two forms, as r²SCAN puts rutile above anatase, and hcp Co above bcc.", "r²SCAN puts the magnetic metals Cr, Fe and Co too low in energy beside many of their compounds, so one that has been made can seem unstable, most of all where that element is among its competing phases.", "r²SCAN can give a metal moments that are too large, or that the real one lacks, and can choose the wrong order."], "caution": "The crystal's structure or ground state is in some doubt; see the notes after the results.", "structure": {"cell": {"a": 4.95, "c": 3.893}, "sites": [["Y", "1a", 0, 0, 0], ["Co", "2c", "1/3", "2/3", 0], ["Co", "3g", 0.5, 0, 0.5]], "relaxed_in": "r²SCAN", "starting_structure": "a measured one from the Crystallography Open Database"}, "ground_state": {"method": "r²SCAN", "program": "dft", "energy_above_hull_meV_per_atom": 24, "magnetic_order": "ferromagnetic"}, "notes_on_the_results": {"notes": ["The electrons, or their response, did not reach self-consistency.", "The remaining notes are on the crystal's structure and ground state.", "The search of magnetic orders also led to another form, with space group Cmmm and 13.86 Å³ per atom, which is 11 meV per atom lower.", "Another structure of this formula, one built by analogy with a form of LaCo₅, in space group Imma, lies 12 meV per atom below the crystal."]}, "run_times": {"this_calculation": ["r²SCAN finite-difference Γ-point phonons with their ground state, with its SCF unconverged, 2 runs (6 atoms, 1,300 k-points, spin-polarised): 3.7 to 7.9 min each on 16 vCPUs (AMD EPYC)."]}}